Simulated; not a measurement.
{"formula": "ScAg2Zn", "space_group": "I-4m2", "property": "relaxed structure and formation energy", "method": {"name": "r²SCAN", "program": "dft", "known_error": "On alloys and other crystals with few anions or none in our tests, it missed measured formation enthalpies by 0.05 eV per atom and volumes by 1.5% on average. Its competing phases and elements may have used any of our builds. Put on one zero, their energies agreed within 0.13 meV per atom in nine of ten, but about one magnetic run in fifty ended in another state."}, "notes": ["A learned potential took the relaxation's first steps, and DFT finished it. No distortion of lower symmetry was looked for, except any that an order of spins or orbitals brings, so the crystal may be unstable against one.", "The hull is built from a list of measured and predicted phases of these elements, in the same method. Most of those were relaxed by a learned potential and then loosely by DFT, which in a few left the potential's cell as it was.", "In our tests the cohesive energies of 22 transition metals missed by 0.4 eV per atom on average, and a compound carries its elements' errors in proportion.", "The states at the Fermi level are averaged over about 0.1 eV.", "A label such as Ag1 counts that element's sites, in the structure's order.", "The formation energy is relative to hcp Sc (ferromagnetic in r²SCAN, unlike the real metal; the moments lower that metal by about 40 meV per Sc atom), fcc Ag and hcp Zn."], "structure": {"cell": {"a": 4.309, "c": 7.528}, "sites": [["Sc", "2a", 0, 0, 0], ["Ag", "2b", 0, 0, 0.5], ["Ag", "2c", 0, 0.5, 0.25], ["Zn", "2d", 0, 0.5, 0.75]], "relaxed_in": "r²SCAN", "before_relaxation": {"source": "a calculated one from the Alexandria database", "space_group": "I-4m2", "cell": {"a": 4.318, "c": 7.721}, "sites": [["Sc", "2a", 0, 0, 0], ["Ag", "2b", 0, 0, 0.5], ["Ag", "2c", 0, 0.5, 0.25], ["Zn", "2d", 0, 0.5, 0.75]]}}, "values": {"formation_energy_eV_per_atom": -0.2, "energy_above_hull_meV_per_atom": 81, "cohesive_energy_eV_per_atom": 3.01, "band_gap_eV": 0.0, "states_at_fermi_level_per_eV_per_atom": 0.48, "unenhanced_sommerfeld_coefficient_mJ_per_K2_per_mol_of_atoms": 1.12, "density_g_per_cm3": 7.75, "volume_Å3_per_atom": 17.47, "magnetic_order": "none", "dimensions_of_bonding": 3, "is_polar": false, "nearest_neighbours_Å": {"Ag–Ag": 2.86, "Sc–Ag": 2.86, "Sc–Zn": 2.86}, "neighbours": {"Sc": "8 Ag (4 at 2.86 and 4 at 3.05 Å) and 4 Zn at 2.86 Å [cuboctahedron]", "Ag1": "4 Ag at 2.86 Å, 4 Zn at 2.86 Å and 4 Sc at 3.05 Å [cuboctahedron]", "Ag2": "4 Sc at 2.86 Å, 4 Ag at 2.86 Å and 4 Zn at 3.05 Å [cuboctahedron]", "Zn": "4 Sc at 2.86 Å and 8 Ag (4 at 2.86 and 4 at 3.05 Å) [cuboctahedron]"}, "lowest_mixture_of_other_formulas": [{"formula": "Sc2Ag4Zn3", "space_group": "Fmmm", "share_of_atoms": 0.75, "formation_energy_eV_per_atom": -0.276, "structure_is_by_analogy": true}, {"formula": "ScAg2", "space_group": "I4/mmm", "share_of_atoms": 0.25, "formation_energy_eV_per_atom": -0.292, "structure_is_from": "the Materials Project"}], "energy_above_that_mixture_meV_per_atom": 81}, "notes_on_the_results": {"notes": ["Another structure of this formula, one built by analogy with a form of ScMgAg₂, in space group Fm-3m, lies 17 meV per atom below the crystal. That structure has a formation energy of −0.216 eV per atom and 17.4 Å³ per atom, and is listed with 4 atoms in its primitive cell. On its own mesh of k-points, that structure's gap is zero in r²SCAN.", "No lower state came from starting with parallel or opposed spins."]}, "run_times": {"relaxation_and_ground_state": ["The learned potential PET-MAD, first guess at the structure, which DFT may not use (4 atoms): 7 s on 4 vCPUs (AMD EPYC).", "r²SCAN single point, 9 runs: from 5 s (4 atoms, 128 k-points, spin-polarised) to 47 s (8 atoms, 256 k-points, spin-polarised, light settings) on 4 vCPUs (Intel Xeon), summing to 2.6 min.", "r²SCAN relaxation (4 atoms, 600 k-points, 7 steps): 15 s on 4 vCPUs (Intel Xeon).", "r²SCAN relaxation (4 atoms, 3,456 k-points, 5 steps): 15 s on 16 vCPUs (Intel Xeon).", "r²SCAN single point with band energies (4 atoms, 9×9×9 k-mesh, bands at 307 k-points): 12 s on 4 vCPUs (Intel Xeon).", "Together these used 17 vCPU-minutes."]}}